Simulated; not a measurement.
{"formula": "ZrRu2", "space_group": "Fd-3m", "property": "optical response and colour of a metal", "method": {"name": "r²SCAN", "program": "dft", "known_error": "In our tests on 21 metals, its reflectance near 633 nm missed the measured one by 4 percentage points in the median, but by 19 to 28 in copper, TiN and AuAl₂, and in an earlier test by 38 in VN."}, "notes": ["The spectrum is that of independent particles, without local fields or spin–orbit coupling. The free electrons' damping isn't calculated, but taken as 0.1 eV. The transitions between bands are smeared by 0.1 eV, and their lifetimes, which would smooth peaks and dips, are left out.", "A reflectance is a flat surface's at normal incidence, and the colour is that of its mirror reflection in daylight. They and ε are means over polarisations. The film is free-standing and has that mean ε, and the sunlight is AM1.5G. The sphere is far smaller than the wavelength, and a value for a range is a mean over photon energy.", "These are the figures of the magnetic order that is given, and can change much with that order. The plasma energy and colour can be far off if the moments are false. Its magnetic order, with its orbitals, has less symmetry than the structure, and so adds to any difference between polarisations. Domains, or warmth, would average that part out.", "The lowest plasmon is taken as the first energy at which ε₁ rises through zero with an ε₂ under 2, or under 5 if that zero is sharp. The strongest peak of energy loss can lie far higher. Over 8 eV ε₁ often grazes zero, so the plasmon can be many eV wide, and another zero could have counted. Its energy hasn't been tested against measurement."], "caution": "The crystal's structure or ground state is in some doubt; see the notes after the results.", "structure": {"origin_choice": 2, "cell": {"a": 7.326}, "sites": [["Zr", "8a", 0.125, 0.125, 0.125], ["Ru", "16d", 0.5, 0.5, 0.5]], "relaxed_in": "r²SCAN", "starting_structure": "a calculated one from the Open Quantum Materials Database"}, "values": {"unscreened_plasma_energy_of_free_electrons_eV": 2.58, "least_unscreened_plasma_energy_over_polarisations_eV": 2.53, "lowest_plasmon_eV": 10.22, "interband_onset_eV": null, "reflectance_percent": {"450 nm": 70, "550 nm": 75, "633 nm": 71, "650 nm": 71}, "permittivity_at_633_nm": {"ε1": -12, "ε2": 51}, "interband_ε2": {"0.5 eV": 121, "0.75 eV": 94, "1 eV": 81, "1.25 eV": 74, "1.5 eV": 58, "2 eV": 50, "3 eV": 15, "5 eV": 12}, "plasmonic_quality_−ε1/ε2_at_633_nm": 0.23, "colour_CIELAB": {"L*": 89, "a*": -4, "b*": 4, "C*": 5}, "sunlight_absorbed_by_an_opaque_piece_percent": 29, "daylight_through_a_10_nm_film_percent": 8, "absorption_of_a_small_sphere_in_water_um2_per_um3": {"400 to 700 nm": 9.1, "700 to 1350 nm": 2.2}, "mean_interband_ε2_from_800_to_2500_nm": 84}, "ground_state": {"method": "r²SCAN", "program": "dft", "energy_above_hull_meV_per_atom": 114, "magnetic_order": "antiferromagnetic", "kind_of_order_is_decided_in_this_method": false}, "notes_on_the_results": {"notes": ["The free electrons' plasma energy is 2.58 eV (2.7 at 55° from b, 2.5 at 36° from b and 2.5 at 41° from a). The mean ε₁ first rises through zero at 0.31 eV, but with an ε₂ of 162 that is too damped to count as a plasmon. The lowest zero that is sharp, or has little loss, is the plasmon at 10.22 eV.", "The mean ε₂ of the transitions between bands is already over 1 at 0.3 eV, the lowest energy that is looked at, so no onset is given. A clear window, in which it stays under 1 just above the plasmon, is looked for only where the plasmon lies under 5 eV.", "The absorption of a small sphere of it in water has no strong, clear peak between 0.5 and 5 eV, but rises to 42 μm² per μm³ by 5 eV. The sphere's plasmon needs ε₁ near −3.5 and a small ε₂.", "The remaining notes are on the crystal's structure and ground state.", "Another structure of this formula, a measured one (COD 1539261) in space group P6_3/mmc, lies 34 meV per atom below the crystal.", "The magnetic order is undecided, since the lowest states are too close to rank with confidence. DFT often gives a metal weak moments that the real one lacks, so this one's may not be real.", "In its magnetic order, a distortion strains the crystal by up to 0.2%, which is averaged out in the structure that is given."]}, "run_times": {"this_property": ["r²SCAN single point with independent-particle optics (12 atoms, 512 k-points, 209 bands, k·p interpolation between the k-points, spin-polarised): 2.9 min on 16 vCPUs (Intel Xeon)."]}}